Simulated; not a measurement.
{"subject": "Segregation of Ti in place of Sc to the coincidence interface of Al3Sc(111) with Ru(0001)", "series": ["Guests in place of Sc at the coincidence interface of Al3Sc(111) with Ru(0001), in which the guest changes", "Ti in place of Sc at the interfaces of Al3Sc (L12), in which the other material or the faces that meet changes"], "method": "Plane-wave PAW r²SCAN, at a cutoff of 450 eV, with no spin–orbit coupling, zero-point energy or entropy. The periodic cell has 124 sites and one guest for every 0.87 nm² of the interface, 10.0 Å from its images. Its size is fixed, and its second interface, whose atoms are held, is 14.1 Å away across the Al3Sc. The learned potential PET-MAD proposed forms at the interface from 36 starts. r²SCAN relaxed 5 of those forms, mostly the likeliest to be lowest. The perfect crystal, in a cell of 108 sites, was searched likewise. Throughout, the perfect crystal included, the guest replaces one Sc atom. It may prefer another sort of site, which isn't compared here. A guest beside a vacancy wasn't tried, and a large one may lie lower there. Nor was it tried on the sites of the Ru or inside that, where it may lie lower. Relaxations ran to 0.015 eV/Å, looser than the program's default, on 4 k-points with a Gaussian smearing of 0.25 eV. Each energy is a single point on 27 k-points, at a smearing of 0.15 eV, with a search for lower electronic states, extrapolated to no smearing. In those the program solves a few k-points and interpolates to the rest, which isn't its default, and the search's trials take a coarser mesh. The other cells' meshes are about as dense. The other methods are such single points on r²SCAN's lowest structures, scaled to their own volume of Al3Sc: PBEsol (360 eV, lengths × 0.9961) and RPBE (360 eV, lengths × 1.0128). Neighbours are an element's atoms up to 1.25 times as far as its nearest. A segregation energy is a form's energy less that of the guest's lowest form in the perfect crystal, so a negative one means that the interface binds it. Whether the guest would dissolve or precipitate isn't tested.", "known_errors": "In our tests on 6 cases at interfaces, twice the area moved the lowest segregation energy by 0.04 eV on average (8% of the mean size, and at most 0.11 eV), and the change in the work of separation by 0.07 eV on average (8% of the mean size, and at most 0.18 eV). Harder searches on other potentials found a form over 0.05 eV lower, in the bulk or at the interface, in none of 20 random cases, and on the faces in 4 of 20. None of those tests had a compound wire or SiO2. ", "lab_check": "Too few measurements could be compared to pass or fail our segregation energies at interfaces. Against the only one, a loosely measured enthalpy at Al's interface with Al₂O₃, r²SCAN bound the guest too weakly, by 57% of the measured size.", "clean_interface": {"method": "r²SCAN", "surface_cells_of_wire_and_partner": [3, 13], "angle_between_their_shortest_lattice_vectors_deg": 16.1, "wire_strain_percent": 0, "partner_principal_strains_percent": [2.7, 2.7], "wire_thickness_A": 14.1, "partner_thickness_A": 8.5, "wire_atoms_in_a_full_layer": 12, "wire_atoms_added_at_the_interface": 0, "wires_outer_layers": [{"atoms": 12, "spacing_from_the_partners_first_layer_A": 2.17}], "pairs_across_the_interface": {"Al-Ru": {"shortest_A": 2.42, "within_3.2_A": {"pairs_per_nm2": 31.1, "mean_A": 2.71}}, "Sc-Ru": {"shortest_A": 2.45, "within_3.79_A": {"pairs_per_nm2": 15.0, "mean_A": 3.11}}}, "work_of_separation_J_m2": 3.97, "work_of_parting_one_layer_within_the_wire_J_m2": 2.54, "found_by": "learned potentials' searches over translations and the number of the wire's formula units, with the lowest forms relaxed in r²SCAN. The orientation and termination were chosen, and the interface was kept sharp."}, "in_the_perfect_crystal": [{"form": "in place of Sc", "r²SCAN": {"site_without_the_guest": {"neighbours": "12 Al at a mean 2.89 Å", "Voronoi_volume_A3": 17.1}, "guest_to_neighbours_A": {"Al": [2.85, 2.85, 2.85, 2.85, 2.85, 2.85, 2.85, 2.85, 2.85, 2.85, 2.85, 2.85]}, "guest_Voronoi_volume_A3": 16.4, "largest_move_of_the_host_A": 0.04, "guest_Bader_charge_e": 0.95}}], "at_the_interface": [{"form": "in place of Sc, 1.2 Å from the plane (the tightest site)", "such_places_per_nm2": 1.15, "r²SCAN": {"site_without_the_guest": {"neighbours": "3 Ru at a mean 2.77 Å and 9 Al at a mean 2.87 Å", "Voronoi_volume_A3": 16.4}, "guest_to_neighbours_A": {"Ru": [2.75, 2.76, 2.76], "Al": [2.76, 2.76, 2.77, 2.82, 2.83, 2.83, 2.83, 2.84, 2.84]}, "guest_Voronoi_volume_A3": 15.5, "largest_move_of_the_host_A": 0.08, "guest_Bader_charge_e": 1.09, "segregation_energy_eV": -0.33}}, {"form": "in place of Sc, 1.2 Å from the plane", "such_places_per_nm2": 1.15, "r²SCAN": {"site_without_the_guest": {"neighbours": "3 Ru at a mean 2.78 Å and 9 Al at a mean 2.88 Å", "Voronoi_volume_A3": 16.6}, "guest_to_neighbours_A": {"Al": [2.75, 2.75, 2.76, 2.82, 2.82, 2.83, 2.86, 2.86, 2.87], "Ru": [2.77, 2.79, 2.79]}, "guest_Voronoi_volume_A3": 15.7, "largest_move_of_the_host_A": 0.1, "guest_Bader_charge_e": 1.11, "segregation_energy_eV": -0.31}}, {"form": "in place of Sc, 1.2 Å from the plane", "such_places_per_nm2": 1.15, "r²SCAN": {"site_without_the_guest": {"neighbours": "1 Ru at a mean 2.45 Å and 9 Al at a mean 2.91 Å", "Voronoi_volume_A3": 17.4}, "guest_to_neighbours_A": {"Ru": [2.41], "Al": [2.77, 2.78, 2.79, 2.86, 2.86, 2.86, 2.87, 2.88, 2.88]}, "guest_Voronoi_volume_A3": 16.3, "largest_move_of_the_host_A": 0.11, "guest_Bader_charge_e": 1.03, "segregation_energy_eV": -0.11}}, {"form": "in place of Sc, 3.5 Å from the plane (the roomiest site)", "such_places_per_nm2": 3.46, "r²SCAN": {"site_without_the_guest": {"neighbours": "12 Al at a mean 2.91 Å", "Voronoi_volume_A3": 17.5}, "guest_to_neighbours_A": {"Al": [2.82, 2.82, 2.82, 2.82, 2.83, 2.83, 2.86, 2.87, 2.87, 2.9, 2.96, 3.05]}, "guest_Voronoi_volume_A3": 16.7, "largest_move_of_the_host_A": 0.06, "guest_Bader_charge_e": 0.94, "segregation_energy_eV": -0.01}}], "lowest_form": {"segregation_energy_eV": {"r²SCAN": -0.33, "PBEsol": -0.32, "RPBE": -0.31}, "agreement": "The methods agree on the sign. In r²SCAN, PBEsol and RPBE the interface binds the guest. They span 0.02 eV, or 6% of the largest."}, "cohesion": {"method": "The cell is parted between its two materials by 13 Å of vacuum, with a dipole correction, and relaxed. The change in the work of separation is the guest's energy on the faces less that in its lowest form at the interface (Rice and Wang's measure), so a positive one strengthens it and a negative one embrittles it. This is ideal brittle parting, with no plasticity, and it matters only as far as the guest gathers there. r²SCAN relaxed 4 of the potential's forms on the faces. The two materials stay joined at the cell's second interface.", "lab_check": "This sort missed its lab check, of the sign of a guest's effect on adhesion. With the guest in the lowest form that counted on either face, r²SCAN (in some cases r²SCAN+rVV10) had the right sign in 12 of 13 cases where it lowers a measured adhesion, and in 6 of 11 where it raises one (3 of 11 before we found values on oxides' faces unsound, and stopped counting them). With the guest kept on the wire's face those were 9 of 13 and 9 of 11. Most of the measurements are loose, and a bare face can be far more reactive than a real one.", "doubts": ["Some of these results are doubtful; see the notes after them."], "with_the_guest_on_the_face_of_the_wire": {"form": "in place of Sc, 0.4 Å beneath the outermost plane of the face of Al3Sc, though open to the vacuum", "r²SCAN": {"site_without_the_guest": {"neighbours": "9 Al at a mean 2.88 Å"}, "guest_to_neighbours_A": {"Al": [2.69, 2.69, 2.69, 2.85, 2.85, 2.85, 2.85, 2.85, 2.85]}, "largest_move_of_the_host_A": 0.09, "guest_Bader_charge_e": 0.95, "change_in_work_function_eV": 0.01, "segregation_energy_eV": -0.24}, "change_in_work_of_separation_eV_per_guest": {"r²SCAN": 0.09, "PBEsol": 0.1, "RPBE": 0.11}, "at_this_coverage": {"r²SCAN": {"J_m2": 0.02, "percent_of_the_clean_work": 0.4}}, "agreement": "The methods agree on the sign. In r²SCAN, PBEsol and RPBE it raises the work of separation of the interface. They span 0.02 eV, or 18% of the largest."}, "with_the_guest_on_the_face_of_the_other_material": {"form": "1.7 Å beyond the outermost plane of the face of Ru, with one Sc site left empty on the other face", "r²SCAN": {"site_without_the_guest": {"neighbours": "9 Al at a mean 2.88 Å"}, "guest_to_neighbours_A": {"Ru": [2.37, 2.37, 2.37]}, "largest_move_of_the_host_A": 0.15, "guest_Bader_charge_e": 1.1, "change_in_work_function_eV": -0.81, "segregation_energy_eV": 1.45}, "change_in_work_of_separation_eV_per_guest": {"r²SCAN": 1.79, "PBEsol": 1.67, "RPBE": 1.74}, "at_this_coverage": {"r²SCAN": {"J_m2": 0.33, "percent_of_the_clean_work": 8.3}}, "agreement": "The methods agree on the sign. In r²SCAN, PBEsol and RPBE it raises the work of this parting, which isn't the easiest. They span 0.12 eV, or 7% of the largest."}, "notes_on_the_results": {"doubts": ["The clean Al3Sc parts more easily within itself, so this isn't where the joint would break, and its own atoms may also gain by staying on the other face."]}}, "structure": {"about": "The lowest form at the interface, relaxed in r²SCAN, in Å, from the guest outwards. The interface is normal to z.", "cell": [[8.669, 5.005, 0.0], [-8.669, 5.005, 0.0], [0.0, 0.0, 22.54]], "atoms": "Ti 0.00 0.00 0.00; Ru -1.12 1.06 2.28; Al 0.03 1.66 -2.21; Ru -0.35 -1.52 2.28; Ru 1.50 0.43 2.28; Al -1.45 -0.81 -2.21; Al 1.43 -0.86 -2.21; Al 1.62 2.30 0.21; Al 1.19 -2.56 0.21; Al -2.81 0.25 0.21; Al -1.37 2.47 0.22; Al 2.83 -0.06 0.22; Al -1.46 -2.42 0.22; Ru -3.17 -0.89 2.32; Ru 0.83 3.18 2.33; Ru 2.36 -2.32 2.32; Sc -2.91 1.70 -2.26; Sc 2.94 1.67 -2.26; Sc -0.02 -3.38 -2.26; Ru 0.01 -0.01 4.43; Al -4.11 -2.39 0.16; Al -0.02 4.76 0.17; Al 4.13 -2.37 0.17; Ru -3.75 1.83 2.35; Ru 3.48 2.32 2.34; Ru 0.30 -4.18 2.35; Ru -1.75 3.89 2.28; Ru -2.49 -3.48 2.29; Ru 4.26 -0.44 2.29; Al -1.44 0.83 -4.62; Al 1.45 0.83 -4.62; Al 0.00 -1.67 -4.62; Al 1.46 4.13 -2.24; Al 2.85 -3.34 -2.24; Al -4.31 -0.80 -2.24; Al -1.43 4.14 -2.27; Al -2.88 -3.31 -2.26; Al 4.30 -0.84 -2.26; Ru -0.69 2.65 4.40; Ru -1.94 -1.95 4.40; Ru -2.64 0.71 4.41; Ru 2.66 -0.73 4.40; Ru 1.96 1.93 4.41; Ru 0.71 -2.66 4.41; Sc 0.01 3.32 -4.60; Sc -2.88 -1.66 -4.60; Sc 2.88 -1.67 -4.60; Sc 5.78 0.00 0.02; Sc -5.79 0.00 0.10; Ru -5.77 -0.01 2.54; Al -4.34 0.84 -4.62; Al -2.89 3.32 -4.63; Al 4.33 0.84 -4.63; Al -1.43 -4.17 -4.63; Ru 4.66 1.14 4.38; Ru -4.65 -1.20 4.46; Ru -1.12 1.12 6.50; Ru -0.41 -1.54 6.50; Ru 1.55 0.40 6.50; Sc 0.00 -0.01 -7.01; Ru 5.36 -1.56 4.38; Ru -5.30 1.56 4.46; Ru -3.06 -0.82 6.49; Ru 0.84 3.05 6.50; Ru 2.25 -2.26 6.50; Al 1.45 2.50 -6.99; Al -2.88 0.00 -6.99; Al -1.44 2.49 -6.99; Al 1.44 -2.51 -6.99; Al 2.89 0.00 -6.99; Al -1.44 -2.51 -6.99; Al -5.77 -1.67 -4.62; Ru -1.79 3.83 6.44; Ru -2.41 -3.48 6.44; Ru 4.23 -0.36 6.44; Ru -3.76 1.91 6.49; Ru 3.55 2.30 6.49; Ru 0.24 -4.22 6.49; Ru 7.35 0.39 4.38; Al -4.32 2.49 -6.98; Al 4.33 2.49 -6.98; Al 0.01 -5.00 -6.98; Al -7.23 0.82 -4.62; Ru -7.36 -0.38 4.47; Ru 0.01 -0.01 8.64; Ru -5.77 -0.01 6.49; Ru -2.71 0.72 8.56; Ru 1.99 1.99 8.56; Ru 0.74 -2.72 8.56; Ru -0.82 2.65 8.60; Ru -1.87 -2.05 8.60; Ru 2.72 -0.61 8.60; Sc -5.77 0.00 -6.99; Sc 5.78 0.00 -6.99; Al 0.01 1.66 -9.38; Al 1.45 -0.84 -9.38; Al -1.44 -0.83 -9.38; Ru -4.64 -1.13 8.57; Ru 4.73 1.24 8.51; Sc -2.87 1.65 -9.36; Sc 2.87 1.66 -9.36; Sc 0.02 -3.32 -9.36; Ru 5.23 -1.54 8.51; Ru -5.36 1.54 8.57; Al -4.35 -0.83 -9.35; Al 4.36 -0.85 -9.34; Al -1.36 0.90 10.68; Al 1.47 0.72 10.68; Al -0.09 -1.64 10.68; Al 5.77 1.65 -9.34; Al -5.77 1.64 -9.35; Ru -7.31 -0.42 8.57; Ru 7.40 0.28 8.51; Sc 0.08 3.44 10.87; Sc -3.01 -1.67 10.87; Sc 2.96 -1.79 10.87; Al -4.25 0.80 10.67; Al 2.83 3.28 10.67; Al 1.44 -4.09 10.67; Al -2.72 3.33 10.81; Al -1.52 -4.04 10.81; Al 4.26 0.68 10.81; Al -7.20 -0.82 -9.35; Al 7.23 -0.82 -9.34"}, "run_times": ["relaxations with the learned potential PET-MAD, which propose the guest's sites, 3 runs (108 to 124 atoms): 79 to 134 s each on 16 vCPUs (AMD EPYC, Intel Xeon).", "r²SCAN relaxation, 15 runs (108 to 124 atoms): 72 to 1,216 s each on 8 vCPUs (AMD EPYC, AMD EPYC 9755, Intel Xeon).", "r²SCAN single point, with a search for lower electronic states, in the DFT code, 2 runs (108 atoms): 221 to 291 s each on 8 vCPUs (AMD EPYC).", "PBEsol stresses of the perfect crystal, for its lattice, in the DFT code (4 atoms): 5 s on 16 vCPUs (AMD EPYC).", "PBEsol single point, with a search for lower electronic states, in the DFT code, 2 runs (108 atoms): 75 to 217 s each on 8 vCPUs (AMD EPYC, Intel Xeon).", "RPBE stresses of the perfect crystal, for its lattice, in the DFT code (4 atoms): 5 s on 16 vCPUs (AMD EPYC).", "RPBE single point, with a search for lower electronic states, in the DFT code, 2 runs (108 atoms): 100 to 362 s each on 8 vCPUs (AMD EPYC, Intel Xeon).", "r²SCAN single point, with a search for lower electronic states, in the DFT code, 8 runs (124 atoms): 430 to 1,159 s each on 16 vCPUs (AMD EPYC, Intel Xeon).", "PBEsol single point, with a search for lower electronic states, in the DFT code, 2 runs (124 atoms): 132 to 321 s each on 16 vCPUs (AMD EPYC, Intel Xeon).", "RPBE single point, with a search for lower electronic states, in the DFT code, 2 runs (124 atoms): 222 to 570 s each on 16 vCPUs (AMD EPYC, Intel Xeon).", "r²SCAN single point, with a search for lower electronic states, in the DFT code (124 atoms): 45 s on one H200.", "PBEsol single point, with a search for lower electronic states, in the DFT code, 2 runs (124 atoms): 21 to 23 s each on one H100.", "PBEsol single point, with a search for lower electronic states, in the DFT code (124 atoms): 22 s on one H200.", "RPBE single point, with a search for lower electronic states, in the DFT code, 2 runs (124 atoms): 22 to 24 s each on one H100.", "RPBE single point, with a search for lower electronic states, in the DFT code (124 atoms): 21 s on one H200."]}